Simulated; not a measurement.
{"formula": "Ac3Ta2O2N5", "space_group": "I4/mmm", "property": "relaxed structure and formation energy", "method": {"name": "r²SCAN", "program": "dft", "known_error": "On compounds other than oxides and halides in our tests, it missed measured formation enthalpies by 0.06 eV per atom and volumes by 1.6% on average."}, "notes": ["A learned potential took the relaxation's first steps, and DFT finished it. No distortion of lower symmetry was looked for, except any that an order of spins or orbitals brings, so the crystal may be unstable against one.", "The values with spin–orbit coupling rest on a further run, with no atom moved. All the others leave it out.", "The hull is built from a list of measured and predicted phases of these elements, in the same method. Most of those were relaxed by a learned potential and then loosely by DFT, which in a few left the potential's cell as it was.", "In our tests the cohesive energies of 22 transition metals missed by 0.4 eV per atom on average, and a compound carries its elements' errors in proportion.", "A label such as Ac1 counts that element's sites, in the structure's order.", "The formation energy is relative to fcc Ac, bcc Ta, O₂ molecules and N₂ molecules.", "Our list of phases has no other structure of this formula, so none was compared.", "Actinium has no stable isotope, so this crystal is radioactive."], "structure": {"cell": {"a": 4.109, "c": 21.332}, "sites": [["Ac", "2a", 0, 0, 0], ["Ac", "4e", 0, 0, 0.1813], ["Ta", "4e", 0, 0, 0.4064], ["O", "4e", 0, 0, 0.2995], ["N", "2b", 0, 0, 0.5], ["N", "8g", 0, 0.5, 0.1014]], "relaxed_in": "r²SCAN", "before_relaxation": {"source": "a calculated one from the Alexandria database", "space_group": "I4/mmm", "cell": {"a": 4.129, "c": 21.399}, "sites": [["Ac", "2a", 0, 0, 0], ["Ac", "4e", 0, 0, 0.1813], ["Ta", "4e", 0, 0, 0.4061], ["O", "4e", 0, 0, 0.2986], ["N", "2b", 0, 0, 0.5], ["N", "8g", 0, 0.5, 0.1017]]}}, "values": {"formation_energy_eV_per_atom": -2.124, "energy_above_hull_meV_per_atom": 0, "cohesive_energy_eV_per_atom": 6.8, "band_gap_eV": 0.8, "gap_is_direct": false, "least_direct_gap_eV": 0.96, "density_g_per_cm3": 10.56, "volume_Å3_per_atom": 15.01, "magnetic_order": "none", "formation_energy_with_spin_orbit_eV_per_atom": -2.119, "band_gap_with_spin_orbit_eV": 0.78, "least_direct_gap_with_spin_orbit_eV": 0.81, "dimensions_of_bonding": 3, "is_polar": false, "nearest_neighbours_Å": {"Ta–N": 2.0, "Ta–O": 2.28, "Ac–O": 2.52, "Ac–N": 2.67}, "neighbours": {"Ac1": "12 N (4 at 2.91 and 8 at 2.98 Å) [AcN₁₂ cuboctahedron]", "Ac2": "5 O (1 at 2.52 and 4 at 2.93 Å) and 4 N at 2.67 Å", "Ta": "5 N (1 at 2.00 and 4 at 2.06 Å) and 1 O at 2.28 Å [TaN₅O octahedron, angles 85 to 95°]", "O": "1 Ta at 2.28 Å and 5 Ac (1 at 2.52 and 4 at 2.93 Å)", "N1": "2 Ta at 2.00 Å (180° apart) and 4 Ac at 2.91 Å", "N2": "2 Ta at 2.06 Å (171° apart) and 4 Ac (2 at 2.67 and 2 at 2.98 Å)"}, "shortest_distances_of_other_pairs_Å": {"Ac–Ta": 3.46, "Ac–Ac": 3.87, "Ta–Ta": 4.0}, "lowest_mixture_of_other_formulas": [{"formula": "AcTaON2", "space_group": "P1", "share_of_atoms": 0.476, "formation_energy_eV_per_atom": -2.237, "structure_is_by_analogy": true}, {"formula": "Ac3Ta2N6", "space_group": "I4/mmm", "share_of_atoms": 0.393, "formation_energy_eV_per_atom": -1.571, "structure_is_by_analogy": true}, {"formula": "Ac2O3", "space_group": "P-3m1", "share_of_atoms": 0.119, "formation_energy_eV_per_atom": -3.6, "structure_is_from": "the Materials Project"}, {"formula": "N2", "space_group": "Pa-3", "share_of_atoms": 0.012, "formation_energy_eV_per_atom": -0.016, "structure_is_from": "the Materials Project"}], "energy_above_that_mixture_meV_per_atom": -14}, "notes_on_the_results": {"notes": ["Through its 12 N, Ac1 shares faces with 6 Ac and 8 Ta, and corners with 12 Ac. Through its 5 O and 4 N, Ac2 shares faces with 5 Ac and 4 Ta, edges with 4 Ac, and corners with 8 Ac and 1 Ta. Through its 1 O and 5 N, Ta shares faces with 8 Ac, and corners with 1 Ac and 5 Ta (Ta–N–Ta 171 to 180°).", "The relaxed crystal is itself among the listed phases, one from Alexandria.", "No moments survive from a start with parallel spins.", "The band gap is indirect, from the zone-boundary point k = (0.5, 0.5, 0.5) to Γ. The least direct gap lies at the zone-boundary point k = (0, 0, 1). Here k is in the reciprocal axes of the conventional cell.", "At its size, the gap in r²SCAN is typically 20 to 40% too narrow, by our tests, and can be under half the real one."]}, "run_times": {"relaxation_and_ground_state": ["The learned potential PET-MAD, first guess at the structure, which DFT may not use (12 atoms): 13 s on 4 vCPUs (Intel Xeon).", "r²SCAN single point, 4 runs (12 atoms): from 5 s (72 k-points) to 15 s (64 k-points, spin-polarised) on 4 vCPUs (AMD EPYC), summing to 36 s.", "r²SCAN relaxation (12 atoms, 100 k-points, 9 steps): 39 s on 4 vCPUs (AMD EPYC).", "r²SCAN single point with band energies, 3 runs (12 atoms, 128 k-points): from 9 s (bands at 25 k-points) to 16 s (bands at 92 k-points) on 4 vCPUs, summing to 35 s.", "r²SCAN+SOC single point with band energies (12 atoms, 72 k-points, bands at 10 k-points): 43 s on 16 vCPUs (Intel Xeon).", "Together these used 20 vCPU-minutes."]}}